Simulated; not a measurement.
{"formula": "NbI5", "space_group": "P-1", "property": "an insulator's quasiparticle gap, as photoemission measures it", "method": {"name": "a repeat of G₀W₀, starting from the crystal as relaxed in r²SCAN+rVV10", "program": "VASP 6.6.1", "settings": {"start": "r²SCAN"}, "as_run": ["G₀W₀ was repeated only on a coarser k-mesh and with the smaller bases, with no estimate of the repeat's own error. The corrections for finer meshes and for the largest basis are our DFT code's in both results, and are unchecked."], "by_quantity": ["band gap, least direct gap: G₀W₀ from r²SCAN"], "the_first_calculation_in_general": "One step of many-body perturbation theory corrects a starting functional's band edges for screened exchange and correlation. Excitons, phonons and spin–orbit coupling, which usually lower absorption edges, are left out. Started from r²SCAN it averaged 0.1 eV above 24 simple solids' measured gaps, and started from HSE06 0.3, scattering by 0.2. From r²SCAN, shallow filled d levels left gaps too narrow, by 1.4 eV in CuCl and 0.5 in ZnO, probably partly because our basis is incomplete. Our DFT code calculates the quasiparticle levels. Our own scripts extrapolate them in plane waves and k-points, interpolate the corrections onto the crystal's denser bands, and for heavy atoms may estimate spin–orbit coupling from its effect in r²SCAN."}, "caution": "Some of these results are doubtful; see the notes after them.", "structure": {"cell": {"a": 7.031, "b": 7.623, "c": 10.353, "alpha": 108.98, "beta": 90.95, "gamma": 116.28}, "sites": [["Nb", "2i", 0.1069, 0.2231, 0.2236], ["I", "2i", 0.0759, 0.8129, 0.558], ["I", "2i", 0.1272, 0.6113, 0.85], ["I", "2i", 0.2479, 0.1897, 0.9542], ["I", "2i", 0.3167, 0.0052, 0.2507], ["I", "2i", 0.4606, 0.592, 0.3369]], "relaxed_in": "r²SCAN+rVV10", "starting_structure": "a measured one from the Crystallography Open Database"}, "values": {"band_gap_by_G₀W₀_from_r²SCAN_in_eV": 1.66, "least_direct_gap_by_G₀W₀_from_r²SCAN_in_eV": 1.76, "excess_of_the_least_direct_gap_over_the_band_gap_by_G₀W₀_from_r²SCAN_in_eV": 0.11}, "notes_on_the_results": {"notes": ["VASP repeated G₀W₀ from r²SCAN on the ground state's structure, with its own PAW files, on 2 k-points. A band edge lies off that mesh, so the two codes are taken to differ there as they do on it. VASP also repeated the runs that extrapolate the basis, up to a cutoff of 165 eV in the screening, on a coarse mesh. The corrections for finer meshes and higher cutoffs are our DFT code's.", "Band gap by G₀W₀: 1.66 eV with VASP's runs in place of those of our DFT code, against 1.53 from our DFT code alone. The least direct gap is 1.76 eV, against 1.64.", "G₀W₀ was repeated only on a coarser k-mesh and with the smaller bases, with no estimate of the repeat's own error. The corrections for finer meshes and for the largest basis are our DFT code's in both results, and are unchecked."]}, "run_times": {"this_calculation": ["VASP, G₀W₀@r²SCAN quasiparticle energies with their ground state, 2 runs (12 atoms, 2 k-points): 16 min (1,184 bands, 100 eV screening cutoff) and 20 min (1,264 bands, 105 eV screening cutoff) on 16 vCPUs.", "VASP, G₀W₀@r²SCAN quasiparticle energies with their ground state (12 atoms, 2 k-points, 2,340 bands, 165 eV screening cutoff): 30 min on 60 vCPUs (Intel Xeon).", "Together these used 40 vCPU-hours."]}}